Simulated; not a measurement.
{"formula": "C6H5N5", "space_group": "P-1", "property": "electric field gradients and quadrupole couplings", "method": {"name": "r²SCAN+rVV10", "program": "dft", "known_error": "In our tests on 74 crystals, 83 quadrupole couplings of various elements lay typically 10% from the measured ones, and within 25% four times in five, though small ones can be far off."}, "notes": ["The gradients are for atoms at rest. Vzz is the tensor's principal value of largest size. A coupling is the size of eQVzz/h, for the isotope's tabulated quadrupole moment Q (Stone, IAEA, INDC(NDS)-0833, 2021). A site's number counts its element's sites in the structure's order.", "Our tests had no ²H, and no ¹⁴N in a molecule. Where water or a CH₃, NH₃ or NH₄ group turns, a measured coupling is an average, and can be far smaller.", "The remaining notes are on the crystal's structure and ground state.", "In a crystal of molecules, the gap in r²SCAN+rVV10 was typically 35 to 45% narrower than by G₀W₀ in our tests."], "caution": "The crystal's structure or ground state is in some doubt; see the notes after the results.", "structure": {"cell": {"a": 5.365, "b": 7.664, "c": 8.555, "alpha": 69.6, "beta": 82.17, "gamma": 66.66}, "sites": [["C", "2i", 0.004, 0.1853, 0.1386], ["C", "2i", 0.2565, 0.3351, 0.1659], ["C", "2i", 0.3255, 0.2428, 0.906], ["C", "2i", 0.349, 0.1466, 0.6823], ["C", "2i", 0.3858, 0.6796, 0.2969], ["C", "2i", 0.4601, 0.7688, 0.3891], ["H", "2i", 0.081, 0.8905, 0.9113], ["H", "2i", 0.2374, 0.6099, 0.3434], ["H", "2i", 0.2779, 0.0739, 0.6192], ["H", "2i", 0.369, 0.7735, 0.5095], ["H", "2i", 0.4038, 0.4052, 0.1394], ["N", "2i", 0.0621, 0.7762, 0.7212], ["N", "2i", 0.0985, 0.3199, 0.2965], ["N", "2i", 0.2047, 0.2527, 0.0613], ["N", "2i", 0.2408, 0.1504, 0.832], ["N", "2i", 0.4925, 0.673, 0.1474]], "relaxed_in": "r²SCAN+rVV10", "starting_structure": "a measured one from the Crystallography Open Database"}, "values": {"sites": {"C1": {"Vzz_1e21_V_per_m2": -2.92, "asymmetry": 0.03}, "C2": {"Vzz_1e21_V_per_m2": -2.9, "asymmetry": 0.06}, "C3": {"Vzz_1e21_V_per_m2": -1.94, "asymmetry": 0.43}, "C4": {"Vzz_1e21_V_per_m2": 3.93, "asymmetry": 0.61}, "C5": {"Vzz_1e21_V_per_m2": 3.97, "asymmetry": 0.61}, "C6": {"Vzz_1e21_V_per_m2": 3.2, "asymmetry": 0.18}, "H1": {"Vzz_1e21_V_per_m2": 2.78, "asymmetry": 0.09, "isotope": "2H", "quadrupole_coupling_size_MHz": 0.192, "highest_NQR_line_MHz": 0.148}, "H2": {"Vzz_1e21_V_per_m2": 2.71, "asymmetry": 0.05, "isotope": "2H", "quadrupole_coupling_size_MHz": 0.187, "highest_NQR_line_MHz": 0.143}, "H3": {"Vzz_1e21_V_per_m2": 2.72, "asymmetry": 0.06, "isotope": "2H", "quadrupole_coupling_size_MHz": 0.188, "highest_NQR_line_MHz": 0.144}, "H4": {"Vzz_1e21_V_per_m2": 2.65, "asymmetry": 0.06, "isotope": "2H", "quadrupole_coupling_size_MHz": 0.183, "highest_NQR_line_MHz": 0.14}, "H5": {"Vzz_1e21_V_per_m2": 2.74, "asymmetry": 0.09, "isotope": "2H", "quadrupole_coupling_size_MHz": 0.189, "highest_NQR_line_MHz": 0.146}, "N1": {"Vzz_1e21_V_per_m2": -9.37, "asymmetry": 0.39, "Vzz_axis": "at 40° to its shortest bond (to C)", "isotope": "14N", "quadrupole_coupling_size_MHz": 4.63, "highest_NQR_line_MHz": 3.92}, "N2": {"Vzz_1e21_V_per_m2": -9.47, "asymmetry": 0.37, "Vzz_axis": "at 40° to its shortest bond (to C)", "isotope": "14N", "quadrupole_coupling_size_MHz": 4.68, "highest_NQR_line_MHz": 3.94}, "N3": {"Vzz_1e21_V_per_m2": -4.67, "asymmetry": 0.25, "Vzz_axis": "at 89° to its shortest bond (to C)", "isotope": "14N", "quadrupole_coupling_size_MHz": 2.31, "highest_NQR_line_MHz": 1.88}, "N4": {"Vzz_1e21_V_per_m2": -8.93, "asymmetry": 0.12, "Vzz_axis": "at 60° to its shortest bond (to C)", "isotope": "14N", "quadrupole_coupling_size_MHz": 4.41, "highest_NQR_line_MHz": 3.44}, "N5": {"Vzz_1e21_V_per_m2": -8.93, "asymmetry": 0.13, "Vzz_axis": "at 59° to its shortest bond (to C)", "isotope": "14N", "quadrupole_coupling_size_MHz": 4.41, "highest_NQR_line_MHz": 3.46}}}, "ground_state": {"method": "r²SCAN+rVV10", "program": "dft", "energy_above_hull_meV_per_atom": 261, "magnetic_order": "none"}, "notes_on_the_results": {"notes": ["By Löwdin's projections, N1's p orbital along the axis of Vzz holds 1.55 electrons, and the two across it 1.11 each on average; N2's p orbital along the axis of Vzz holds 1.56 electrons, and the two across it 1.10 each on average; N5's p orbital along the axis of Vzz holds 1.60 electrons, and the two across it 1.16 each on average. These counts move charge from anions to cations, so they compare only between sites with like neighbours, and to about 0.03 electron. In our tests such counts followed large changes of a gradient, but not always those of about 10%.", "The remaining notes are on the crystal's structure and ground state.", "Its volume ends 8% smaller than in the measured structure from which it began. The calculation leaves out thermal and zero-point expansion.", "Learned potentials relaxed some other structures of this formula and put them higher, and DFT didn't calculate them, so one may still be lower."]}, "run_times": {"this_property": ["r²SCAN+rVV10 single point with electric field gradients (32 atoms, 140 k-points): 13 s on 16 vCPUs (Intel Xeon).", "r²SCAN+rVV10 single point (32 atoms, 140 k-points): 11 s on 16 vCPUs (AMD EPYC).", "Together these used 6.4 vCPU-minutes."]}}